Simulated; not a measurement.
{"formula": "C13H17BrN2O", "space_group": "P2_1", "property": "effective masses", "method": {"name": "r²SCAN+rVV10 without spin–orbit coupling or phonons, as the bare bands' conductivity masses, averaged over each edge's carriers at 300 K", "program": "The DFT code and BoltzTraP2 26.3.1"}, "notes": ["A carrier's mass is the harmonic mean over directions.", "The distance to the next band is the least at one k-point, among the states within 0.1 eV of the edge.", "A density-of-states mass gives the effective density of states at 300 K, and can lie under the conductivity mass where a band isn't parabolic.", "Values are capped at 50 mₑ. A heavier mass is only rough, and the interpolation's noise can make it far too light.", "Coordinates of k are in the reciprocal axes of the conventional cell.", "The remaining notes are on the crystal's structure and ground state.", "In a crystal of molecules, the gap in r²SCAN+rVV10 was typically 35 to 45% narrower than by G₀W₀ in our tests."], "values": {"electron_mass_mₑ": 4.5, "electron_masses_by_direction_mₑ": {"along b": 2.1, "at 14° from the normal to the ab plane": 6.3, "at 14° from a": 32}, "electron_density_of_states_mass_mₑ": 4.3, "effective_density_of_conduction_states_at_300_K_per_cm3": 2.2e+20, "conduction_bottom_at": "zone-boundary point k = (0.5, 0, 0)", "distance_to_the_next_conduction_band_eV": 0.07, "hole_mass_mₑ": 15, "hole_masses_by_direction_mₑ": {"along b": 10, "at 3° from a": 12, "at 3° from the normal to the ab plane": "over 50"}, "hole_density_of_states_mass_mₑ": 8.7, "effective_density_of_valence_states_at_300_K_per_cm3": 6.5e+20, "valence_top_at": "Γ", "distance_to_the_next_valence_band_eV": 0.0}, "structure": {"cell": {"a": 6.996, "b": 8.413, "c": 11.037, "beta": 102.17}, "sites": [["C", "2a", 0.0384, 0, 0.1442], ["C", "2a", 0.2127, 0.1034, 0.805], ["C", "2a", 0.2672, 0.7348, 0.5405], ["C", "2a", 0.2284, 0.9453, 0.8442], ["C", "2a", 0.2602, 1.0012, 0.1629], ["C", "2a", 0.2769, 0.9172, 0.5521], ["C", "2a", 0.3222, 0.8436, 0.3601], ["C", "2a", 0.3609, 0.8567, 0.2312], ["C", "2a", 0.3819, 0.1883, 0.8035], ["C", "2a", 0.4169, 0.4591, 0.1176], ["C", "2a", 0.4112, 0.8746, 0.8822], ["C", "2a", 0.4143, 0.3543, 0.7623], ["C", "2a", 0.4371, 0.6154, 0.1577], ["H", "2a", 0.0241, 0.5998, 0.9143], ["H", "2a", -0.0086, 0.0111, 0.2322], ["H", "2a", 0.0225, 0.3905, 0.9014], ["H", "2a", 0.0695, 0.1563, 0.7734], ["H", "2a", 0.126, 0.6877, 0.5505], ["H", "2a", 0.0965, 0.8768, 0.8416], ["H", "2a", 0.1383, 0.9678, 0.5636], ["H", "2a", 0.285, 0.5978, 0.3752], ["H", "2a", 0.2742, 0.4043, 0.0914], ["H", "2a", 0.3047, 0.0836, 0.4056], ["H", "2a", 0.3033, 1.005, 0.0735], ["H", "2a", 0.32, 0.1082, 0.2138], ["H", "2a", 0.3842, 0.6775, 0.6072], ["H", "2a", 0.3313, 0.3796, 0.6686], ["H", "2a", 0.3942, 0.9557, 0.6275], ["H", "2a", 0.3772, 0.444, 0.8255], ["H", "2a", 0.4212, 0.7514, 0.9123], ["O", "2a", 0.2831, 0.7124, 0.1659], ["N", "2a", 0.2962, 0.7086, 0.4143], ["N", "2a", 0.3185, 0.9664, 0.4329], ["Br", "2a", 0.2129, 0.3341, 0.3936]], "relaxed_in": "r²SCAN+rVV10", "starting_structure": "a measured one from the Crystallography Open Database"}, "ground_state": {"method": "r²SCAN+rVV10", "program": "dft", "energy_above_hull_meV_per_atom": 158, "magnetic_order": "none"}, "notes_on_the_results": {"notes": ["Holes, whose edge lies at Γ: 10.3 mₑ along b, 11.6 at 3° from a and 54 at 3° from the normal to the ab plane, with a harmonic mean of 14.9. Their density-of-states mass, with all bands and valleys, is 8.71 mₑ. At the edge's own wavevector, the next band lies 0.09 eV lower. Among the states within 0.1 eV of the edge, that vertical distance falls to zero.", "The remaining notes are on the crystal's structure and ground state.", "Its volume ends 7% smaller than in the measured structure from which it began. The calculation leaves out thermal and zero-point expansion."], "on_the_method": {"known_error": "We have no test on crystals of molecules or on bands as narrow as its electrons' and holes', whose masses depend strongly on the functional, and whose real carriers often hop as small polarons."}}, "run_times": {"this_property": ["r²SCAN+rVV10 single point with band energies, 4 runs (68 atoms, 16 k-points): from 33 s (bands at 32 k-points) to 3.3 min (bands at 199 k-points) on 16 vCPUs (Intel Xeon), summing to 8.6 min.", "BoltzTraP2, band interpolation and Boltzmann transport (68 atoms, 11 bands, 195 irreducible k-points): 2 s on 4 vCPUs (AMD EPYC).", "Together these used 2.3 vCPU-hours."]}}